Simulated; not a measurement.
{"formula": "CsTi3Bi5", "space_group": "P6/mmm", "property": "relaxed structure and ground state", "method": {"name": "vdW-DF3-opt2", "program": "VASP 6.6.1", "in_general": "The crystal is relaxed with density functional theory in VASP, a plane-wave PAW code, using vdW-DF3-opt2, a nonlocal van der Waals functional, with spin. DFT starts from a learned potential's guess (PET-MAD or PET-OMat) where that lies near the starting structure, and from the starting structure too where the guess goes far. A few collinear magnetic orders are tried wherever a moment survives, and the relaxation keeps the starting symmetry unless such an order lowers it. All this is at 0 K, for perfectly ordered crystals, without zero-point energy, spin–orbit coupling or a Hubbard U. VASP gives the energies, forces and stresses, and our own optimiser moves the atoms and the cell, with the stress corrected for the finite cutoff."}, "values": {"volume_Å3_per_atom": 30.14, "density_g_per_cm3": 8.09, "formation_energy_eV_per_atom": -0.328, "band_gap_eV": 0.0, "magnetic_order": "none"}, "structure": {"cell": {"a": 5.78, "c": 9.375}, "sites": [["Cs", "1a", 0, 0, 0], ["Ti", "3g", 0.5, 0, 0.5], ["Bi", "1b", 0, 0, 0.5], ["Bi", "4h", "1/3", "2/3", 0.2397]], "relaxed_in": "vdW-DF3-opt2", "starting_structure": "a calculated one from the Open Quantum Materials Database", "before_relaxation": {"space_group": "P6/mmm", "cell": {"a": 5.799, "c": 9.372}, "sites": [["Cs", "1a", 0, 0, 0], ["Ti", "3g", 0.5, 0, 0.5], ["Bi", "1b", 0, 0, 0.5], ["Bi", "4h", "1/3", "2/3", 0.2387]]}}, "notes_on_the_results": {"notes": ["Relaxed CsTi₃Bi₅: space group P6/mmm, 9 atoms in the primitive cell, 30.14 Å³ per atom, 8.09 g/cm³", "Neighbours: Cs has 14 Bi (12 at 4.02 and 2 at 4.69 Å). Ti has 4 Ti at 2.89 Å and 6 Bi (2 at 2.89 and 4 at 2.96 Å). Bi1 has 6 Ti at 2.89 Å, 12 Bi at 4.13 Å and 2 Cs at 4.69 Å. Bi2 has 3 Ti at 2.96 Å, 3 Bi at 3.34 Å and 3 Cs at 4.02 Å.", "Formation energy: −0.328 eV per atom, from bcc Cs (space group Im-3m), ω-Ti (space group P6/mmm; vdW-DF3-opt2 puts this form 12 meV per atom lower than hcp Ti) and rhombohedral Bi (space group R-3m).", "Magnetism: no moments. No lower state came from starting with parallel spins.", "Band gap (vdW-DF3-opt2): none, so it is a metal. The density of states at the Fermi level, averaged over about 0.1 eV, is 0.64 per eV per atom."]}, "run_times": {"this_calculation": ["The learned potential PET-MAD, first guess at the structure, which DFT may not use (9 atoms): 19 s on 4 vCPUs (AMD EPYC).", "VASP, vdW-DF3-opt2 single point, 4 runs (9 atoms): from 1.7 min (144 k-points, light settings) to 2.7 min (245 k-points) on 16 vCPUs, summing to 8.9 min.", "The learned potential PET-OMat, finite-difference Hessian to precondition DFT's relaxation, 2 runs (9 atoms): 8 to 11 s each on 4 vCPUs (Intel Xeon).", "VASP, vdW-DF3-opt2 relaxation, 2 runs (9 atoms): 5.0 min (75 k-points, 5 steps) and 6.4 min (245 k-points, 3 steps) on 16 vCPUs.", "VASP, vdW-DF3-opt2 single point with band energies (9 atoms, 245 k-points, bands at 60 k-points): 4.6 min on 16 vCPUs (AMD EPYC).", "Together these used 6.7 vCPU-hours."]}}